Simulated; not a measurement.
{"formula": "Mn3O2F4", "space_group": "P-1", "property": "effective masses", "method": {"name": "r²SCAN+U without spin–orbit coupling or phonons, as the bare bands' conductivity masses, averaged over each edge's carriers at 300 K", "program": "The DFT code and BoltzTraP2 26.3.1"}, "notes": ["A carrier's mass is the harmonic mean over directions.", "The distance to the next band is the least at one k-point, among the states within 0.1 eV of the edge.", "A density-of-states mass is that of one band with both spins which would hold as many carriers.", "The moments are held in their order, which a real crystal may have lost at 300 K. Another order, even of nearly the same energy, can halve or double a heavy mass.", "These masses can depend strongly on the U, and with the same U two codes differed by a quarter in one of our tests. Real carriers in such a crystal may hop as small polarons, which are left out.", "Coordinates of k are in the reciprocal axes of the conventional cell.", "The remaining notes are on the crystal's structure and ground state.", "In our tests on five chlorides and bromides, the gap in r²SCAN with a U was up to 1.5 eV too narrow. We have tested no fluoride, whose gap may be several eV too narrow.", "r²SCAN+U can choose the wrong magnetic order, or give one to a crystal that really has none."], "caution": "Some of these results are doubtful; see the notes after them.", "structure": {"cell": {"a": 4.687, "b": 5.695, "c": 7.869, "alpha": 87.23, "beta": 87.94, "gamma": 89.42}, "sites": [["Mn", "1a", 0, 0, 0], ["Mn", "1e", 0.5, 0.5, 0], ["Mn", "2i", 0.0303, 0.6668, 0.3184], ["Mn", "2i", 0.4515, 0.1663, 0.3243], ["O", "2i", 0.1814, 0.9443, 0.2126], ["O", "2i", 0.2945, 0.4665, 0.2127], ["F", "2i", 0.1913, 0.6148, 0.575], ["F", "2i", 0.2372, 0.2908, 0.9029], ["F", "2i", 0.2742, 0.7915, 0.8947], ["F", "2i", 0.2871, 0.1325, 0.5751]], "relaxed_in": "r²SCAN+U (U = 1.7 eV on Mn)", "starting_structure": "a calculated one from the Materials Project"}, "values": {"electron_mass_mₑ": 1.3, "electron_masses_by_direction_mₑ": {"at 24° from b": 0.85, "at 23° from [11−1]": 1.4, "at 18° from [1−11]": 2.4}, "electron_density_of_states_mass_mₑ": 0.85, "effective_density_of_conduction_states_at_300_K_per_cm3": 2e+19, "conduction_bottom_at": "zone-boundary point k = (0.5, 0.5, 0.5)", "distance_to_the_next_conduction_band_of_its_spin_eV": 0.39, "distance_to_the_conduction_bottom_of_the_other_spin_eV": 2.54, "hole_mass_mₑ": 3.0, "hole_masses_by_direction_mₑ": {"at 21° from [110]": 1.5, "at 23° from [1−11]": 3.9, "at 3° from [10−1]": 20}, "hole_density_of_states_mass_mₑ": 4.2, "effective_density_of_valence_states_at_300_K_per_cm3": 2.1e+20, "valence_top_at": "near k = (0.45, 0.47, −0.27)", "distance_to_the_next_valence_band_of_its_spin_eV": 0.0, "distance_to_the_valence_top_of_the_other_spin_eV": 1.6}, "ground_state": {"method": "r²SCAN+U", "program": "dft", "energy_above_hull_meV_per_atom": 46, "magnetic_order": "ferromagnetic", "kind_of_order_is_decided_in_this_method": false}, "notes_on_the_results": {"notes": ["The valence band comes within 0.02 eV of its top at the zone-boundary point k = (0.5, 0.5, 0.5) too.", "The gap of these bands, 0.51 eV, is well under HSE06's, 1.49, but HSE06 can overstate the gaps of such compounds, so either may be the nearer.", "The real crystal may be a metal, without these band edges.", "The remaining notes are on the crystal's structure and ground state.", "Another structure of this formula, one from the Materials Project in space group P4_2/mnm, lies 15 meV per atom below the crystal.", "The magnetic order is undecided, since the lowest states are too close to rank with confidence."], "on_the_method": {"known_error": "We have no test on magnets or on bands as narrow as its holes', whose masses depend strongly on the functional and the U, and whose real carriers often hop as small polarons."}}, "run_times": {"this_property": ["r²SCAN+U single point with band energies, 6 runs (18 atoms, 180 k-points, spin-polarised): from 11 s (bands at 1 k-point) to 60 s (bands at 320 k-points) on 16 vCPUs, summing to 3.2 min.", "BoltzTraP2, band interpolation and Boltzmann transport (18 atoms, 5 bands, 660 irreducible k-points): 10 s on 4 vCPUs (AMD EPYC).", "Together these used 51 vCPU-minutes."]}}